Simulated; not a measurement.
{"formula": "Zn2MnTaO6", "space_group": "P1", "property": "magnetic ground state among collinear orders", "method": {"name": "r²SCAN+U (U = 1.7 eV on Mn)", "program": "dft", "known_error": "On oxides and halides with a U in our tests, it told rightly whether a magnet has a net moment or is an antiferromagnet in 158 of 184, missed measured ordered moments by 0.3 μB on average, and gave an order to 10 of 11 that really have none. Its competing phases and elements may have used any of our builds. Put on one zero, their energies agreed within 0.13 meV per atom in nine of ten, but about one magnetic run in fifty ended in another state."}, "notes": ["The moments are spins alone, and a site's is that within a sphere whose radius is about 0.4 of its atom's shortest bond.", "A label such as O2 counts that element's sites, in the structure's order.", "The values with spin–orbit coupling rest on a further run, with no atom moved and the spins started along c. All the others leave it out.", "In our tests on oxides, the gap in r²SCAN with a U missed measured ones by 0.5 eV on average, and was about as often too wide as too narrow."], "caution": "Some of these results are doubtful; see the notes after them.", "values": {"magnetic_order": "antiferromagnetic", "kind_of_order_is_decided_in_this_method": true, "net_moment_μB_per_formula_unit": 0.0, "site_moments_μB": {"Mn": [3.33, -3.33], "O2": [0.04, -0.04], "O3": [0.05, -0.05]}, "with_spin_orbit": {"sizes_of_spin_moments_μB": {"Mn": 3.33}}, "without_it_on_the_same_k_points": {"sizes_of_spin_moments_μB": {"Mn": 3.33}}, "list_of_orders": [{"order": "the ground state's order (spins opposed in none of the Mn–Mn pairs at 5.06 Å, all at 5.19 Å and none at 5.38 Å)", "energy_meV_per_magnetic_atom": -0.7}, {"order": "spins opposed in all of the Mn–Mn pairs at 5.06 Å, all at 5.19 Å and all at 5.38 Å", "energy_meV_per_magnetic_atom": -0.1}, {"order": "parallel spins", "energy_meV_per_magnetic_atom": 0}, {"order": "spins opposed in none of the Mn–Mn pairs at 5.06 Å, all at 5.19 Å and all at 5.38 Å", "energy_meV_per_magnetic_atom": 0.7}]}, "structure": {"cell": {"a": 5.063, "b": 5.193, "c": 5.382, "alpha": 63.14, "beta": 89.75, "gamma": 61.9}, "sites": [["Zn", "1a", 0, 0, 0], ["Zn", "1a", 0.499, 0.017, 0.459], ["Mn", "1a", 0.7733, 0.4603, 0.3181], ["Ta", "1a", 0.2698, 0.4644, 0.8115], ["O", "1a", 0.0275, 0.5798, 0.0883], ["O", "1a", 0.1905, 0.9177, 0.6325], ["O", "1a", 0.3734, 0.9916, 0.0978], ["O", "1a", 0.5442, 0.3076, 0.587], ["O", "1a", 0.6637, 0.2978, 0.1038], ["O", "1a", 0.8992, 0.5745, 0.58]], "relaxed_in": "r²SCAN+U (U = 1.7 eV on Mn)", "starting_structure": "a calculated one from the Alexandria database"}, "ground_state": {"method": "r²SCAN+U", "program": "dft", "energy_above_hull_meV_per_atom": 56}, "notes_on_the_results": {"notes": ["By their coarse meshes of k-points, the list's energies can be several meV off.", "Spins are parallel out to 5.06 Å, and opposed in all of the Mn–Mn pairs at 5.19 Å and in all at 5.28 Å. The spins form alternating (010) layers, 3.9 Å apart.", "This is the lowest state found from nine collinear starts. The list's distances and energies, per Mn, are from rougher runs with fewer k-points, on the structure relaxed from parallel spins. With the full k-points, and relaxed only where that promised a gain, this state lies 0.7 meV per Mn below parallel spins. Relaxing this order promised next to no gain, so its structure is the one to which the parallel start relaxed. The list leaves out further states, from +0.9 up.", "The electrons with a U may settle in several states, and this is the lowest that a search found in this cell."]}}